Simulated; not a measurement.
{"property": "hyperfine couplings of a paramagnetic defect, as ESR and ENDOR would see them", "host": "bixbyite In₂O₃", "formula": "In2O3", "defect": "Mg on a site of In next to a vacancy of O", "symbol": "Mg_In–v_O", "charge": 2, "spin_S": "1/2", "lies_on": "site 2 of In's 2 kinds (6 O at a mean 2.19 Å in the crystal)", "method": "Every coupling is calculated by DFT, and not measured, in the plane-wave PAW program VASP 6.6.1 (a patched build), with the tensors as in Szász, Hornos, Marsman and Gali (Phys. Rev. B 88, 075202). Each is under its method's name: the screened hybrid HSE06; DD-PBE0, an unscreened hybrid with a share of 1/ε∞ = 0.232 of exact exchange (with ε∞ from r²SCAN in our DFT code); the meta-GGA r²SCAN; or the GGA PBEsol. With less exact exchange a trapped carrier tends to spread further. The cell has 160 sites, on r²SCAN's lattice from our DFT code, with the Γ point alone, a cutoff of 405 eV and the PAW files In_d, Mg_pv and O. The starting structure and the spin came from an earlier search over sites, shapes and spins, in r²SCAN and HSE06 in our DFT code. HSE06 relaxed it at that spin, aiming at forces under 0.05 eV/Å. Each method was then made self-consistent at that one structure and spin, from HSE06's orbitals. The contact term includes VASP's perturbative term for the core's polarisation at O, which VASP finds with a GGA's potential in every method. It leaves out the frozen core's polarisation at In and Mg. The calculation is scalar-relativistic, with no spin–orbit coupling, and so has no g shift and no orbital term. It has no vibrations either. Nuclear spins, moments and abundances are from EasySpin's table, after Stone (IAEA INDC(NDS)-0658 and 0650).", "lab_check": "For nuclei other than transition-metal guests' own, the method passed its check against 73 measured couplings of 45 centres: HSE06's median error in a coupling's size was 7%, with 65 within 30%. DD-PBE0's was 7%, r²SCAN's 10% and PBEsol's 19%. HSE06's median error in 16 measured quadrupole couplings' sizes was 8%, and 58 of 71 centres had the point group of their source's model. Signs weren't checked, and many of the measured values were read from abstracts or from others' tables. Another 8 measured centres have no finished calculation.", "known_error": "In tests in HSE06 on a few centres, the largest coupling of the atom with the most spin changed by up to 7% in a cell twice as large (5 centres, in SiC, AlN, Si₃N₄ and HfO₂), by up to 3% with a higher cutoff and finer grids (9 centres), and by under 1% when relaxed further (10). In the first two of those tests, weaker couplings changed by up to 11% and 6%. All of those were at the Γ point. For five more centres in smaller cells of InGaZnO₄, In₂O₃ and ZnO, three of them at a mean-value point, the higher cutoff and finer grids changed none by over 4%. In narrower gaps the spin reaches further, and the errors are larger: for Se⁺ in Si, in PBEsol, 512 sites on a mesh changed the nearest Si's coupling by about 20%, and a weaker one by over a factor of two. Each PAW file was tested on a few small radicals or free ions, against all-electron X2C in PySCF in the same functional, with the coupling's operator by our own code. Each isotope below has VASP's error in a for the worst test with s-like spin, and for the worst with pure p or d spin, whose a comes from polarisation alone, where there was such a test. Those errors are percentages of the all-electron HSE06 value, and a positive one lies on the side away from zero. With p or d spin, much of r²SCAN's and PBEsol's difference from HSE06 in a is this error in the core's treatment, so b and the atoms' spins compare the functionals more fairly. The field gradients weren't tested in that way. Quadrupole couplings of B, Zn, Ga, Ge and In may be somewhat off. Searching 61 defects again, with three times the random moves, found a lower state at 7 of their 183 stable charges (4%).", "definitions": "Couplings are for H = S·A·I, with the state's whole spin S, and include the sign of the isotope's magnetic moment. The isotropic part a is the contact term. The axial part b is half of the dipolar principal value of largest size, so an axial tensor has a + 2b along its axis and a − b across it. At g = 2, 28.0 MHz splits a line by 1 mT. Vzz is the electric field gradient's principal value of largest size, and η is |Vxx − Vyy|/|Vzz|. In the methods other than HSE06, b and Vzz are from the principal values whose axes lie nearest to HSE06's. An atom's spin is the net spin, in electrons, of all the space that is nearer to it than to any other atom, so a vacancy's is shared among its neighbours. The parts by angular momentum are those within its PAW sphere, which misses much of a diffuse orbital and can take in some of a neighbour's. Places are in Å from the defect's middle. They and the axes are in the Cartesian frame of the primitive cell below. A small v is a vacancy.", "structure_in_HSE06": {"in_words": "One Mg lies 0.32 Å from a 6-fold site of In, with 5 O at 1.99 to 2.10 Å. A 4-fold site of O is empty, 2.50 Å from the Mg.", "atoms_as_element_x_y_z_spin": ["Mg 0.92 -0.38 0.76 -0.01", "O 2.27 0.43 1.97 0.00", "O -0.17 -1.99 1.36 0.63", "O 1.65 -1.98 -0.26 0.30", "O 1.69 0.76 -0.78 0.01", "O -0.53 0.73 1.79 0.02", "In -1.96 -0.83 -2.45 0.00", "In 0.43 1.91 -1.98 0.00", "In -1.92 1.96 0.73 0.00", "O -0.46 0.44 -3.26 0.00", "O -0.47 3.04 -0.39 0.00", "O -2.71 -1.70 -0.74 0.00"]}, "spin_on_all_atoms_by_element": {"HSE06": {"In": -0.02, "Mg": -0.01, "O": 1.03}, "DD-PBE0": {"In": -0.02, "Mg": -0.01, "O": 1.03}, "r²SCAN": {"In": -0.02, "Mg": -0.01, "O": 1.03}, "PBEsol": {"In": -0.01, "Mg": -0.01, "O": 1.02}}, "isotopes": {"²⁵Mg": {"I": "5/2", "γ/2π_MHz/T": -2.608, "Q_barn": 0.199, "natural_abundance_percent": 10.0, "tests_on_radicals": {"with s-like spin": {"all_electron_a_in_HSE06_MHz": -177, "VASP's_error_percent": {"HSE06": 0, "r²SCAN": -6, "PBEsol": 0}}, "VASP's_error_in_b_in_HSE06_percent": 1}}, "¹⁷O": {"I": "5/2", "γ/2π_MHz/T": -5.774, "Q_barn": -0.0256, "natural_abundance_percent": 0.038, "tests_on_radicals": {"with s-like spin": {"all_electron_a_in_HSE06_MHz": -275, "VASP's_error_percent": {"HSE06": 3, "r²SCAN": 15, "PBEsol": 6}}, "with pure p spin": {"all_electron_a_in_HSE06_MHz": -58.8, "VASP's_error_percent": {"HSE06": 5, "r²SCAN": 69, "PBEsol": 19}}, "VASP's_error_in_b_in_HSE06_percent": 2}}, "¹¹⁵In": {"I": "9/2", "γ/2π_MHz/T": 9.386, "Q_barn": 0.77, "natural_abundance_percent": 95.71, "tests_on_radicals": {"with s-like spin": {"all_electron_a_in_HSE06_MHz": 3007, "VASP's_error_percent": {"HSE06": -3, "r²SCAN": 0, "PBEsol": 1}}, "with pure p spin": {"all_electron_a_in_HSE06_MHz": -489, "VASP's_error_percent": {"HSE06": -3, "r²SCAN": 2, "PBEsol": -2}}, "VASP's_error_in_b_in_HSE06_percent": 0}}}, "about_the_shells": "No symmetry was imposed on the runs. The approximate point group has those of the crystal's operations that keep the nearby atoms within 0.07 Å (0.2 Å in a flexible network, if its bonds match), and the main spins and their couplings within 15%, in HSE06 or on a mesh if one was run. Spins and tensors are averaged over it, since the supercell and its k-point often have less symmetry than the defect. Where they split like nuclei by more than that, the group found is too low. A shell is the nuclei of one element that lie about as far from the defect's middle and whose principal values match within about 5% of the largest, by symmetry or by chance. Its values are their mean, and its place, neighbours and axis are those of one of them. Only the defect's own atoms, those with the most spin and the most strongly coupled are given, and none that lies nearly as close to the defect's image in the next cell. The values are for one frozen structure, whose spin can be gathered on fewer atoms than ESR finds. A real centre that hops or tunnels between like distortions shows their average, and one on another of the host's sites may differ.", "approximate_point_group": "C1", "shells": [{"nucleus": "²⁵Mg", "count": 1, "role": "the defect's own", "place_Å": "0.92 -0.38 0.76", "from_the_nearest_atom_with_the_most_spin_Å": 2.03, "neighbours": "5 O at 1.99 to 2.10 Å", "spin_on_each_atom": {"HSE06": -0.01, "DD-PBE0": -0.009, "r²SCAN": -0.008, "PBEsol": -0.006}, "spin_in_its_sphere_in_HSE06": {"s": -0.002, "p": -0.002, "d": -0.001}, "isotropic_a_MHz": {"HSE06": 5.33, "DD-PBE0": 5.22, "r²SCAN": 4.34, "PBEsol": 3.63}, "axial_b_MHz": {"HSE06": -0.18, "DD-PBE0": -0.18, "r²SCAN": -0.13, "PBEsol": -0.11}, "principal_values_in_HSE06_MHz": [5.64, 5.38, 4.96], "axis_of_b_in_HSE06": "0.67 0.55 -0.51", "quadrupole_coupling_eQVzz/h_MHz": {"HSE06": 12.2, "DD-PBE0": 12.2, "r²SCAN": 11.9, "PBEsol": 11.7}, "η_in_HSE06": 0.28}, {"nucleus": "¹⁷O", "count": 1, "role": "the one with the most spin in HSE06", "place_Å": "-0.17 -1.99 1.36", "neighbours": "1 Mg at 2.03 Å and 2 In at 2.26 to 2.27 Å", "spin_on_each_atom": {"HSE06": 0.632, "DD-PBE0": 0.625, "r²SCAN": 0.556, "PBEsol": 0.478}, "spin_in_its_sphere_in_HSE06": {"s": 0.011, "p": 0.526}, "isotropic_a_MHz": {"HSE06": -53.5, "DD-PBE0": -51.2, "r²SCAN": -79.9, "PBEsol": -29.5}, "core's_part_of_a_in_HSE06_MHz": 84.2, "axial_b_MHz": {"HSE06": -96.6, "DD-PBE0": -95.6, "r²SCAN": -85.4, "PBEsol": -71.1}, "principal_values_in_HSE06_MHz": [-247, 44.1, 42.1], "axis_of_b_in_HSE06": "0.68 -0.29 -0.67", "quadrupole_coupling_eQVzz/h_MHz": {"HSE06": -10.4, "DD-PBE0": -10.3, "r²SCAN": -8.78, "PBEsol": -7.03}, "η_in_HSE06": 0.19}, {"nucleus": "¹¹⁵In", "count": 1, "place_Å": "-1.90 -0.65 2.78", "from_the_nearest_atom_with_the_most_spin_Å": 2.61, "neighbours": "5 O at 2.10 to 2.21 Å", "spin_on_each_atom": {"HSE06": -0.003, "DD-PBE0": -0.003, "r²SCAN": -0.003, "PBEsol": 0.0}, "spin_in_its_sphere_in_HSE06": {"s": -0.006, "p": -0.005, "d": 0.005}, "isotropic_a_MHz": {"HSE06": -154, "DD-PBE0": -150, "r²SCAN": -146, "PBEsol": -95.8}, "axial_b_MHz": {"HSE06": 1.1, "DD-PBE0": 1.11, "r²SCAN": 0.95, "PBEsol": 1.39}, "principal_values_in_HSE06_MHz": [-156, -155, -152], "axis_of_b_in_HSE06": "-0.35 0.24 0.91", "quadrupole_coupling_eQVzz/h_MHz": {"HSE06": -135, "DD-PBE0": -135, "r²SCAN": -127, "PBEsol": -127}, "η_in_HSE06": 0.4}, {"nucleus": "¹⁷O", "count": 1, "place_Å": "1.65 -1.98 -0.26", "from_the_nearest_atom_with_the_most_spin_Å": 2.44, "neighbours": "1 Mg at 2.03 Å and 3 In at 2.19 to 2.36 Å", "spin_on_each_atom": {"HSE06": 0.297, "DD-PBE0": 0.301, "r²SCAN": 0.318, "PBEsol": 0.313}, "spin_in_its_sphere_in_HSE06": {"s": 0.008, "p": 0.26}, "isotropic_a_MHz": {"HSE06": -44.1, "DD-PBE0": -42.4, "r²SCAN": -56.7, "PBEsol": -26.6}, "core's_part_of_a_in_HSE06_MHz": 42.2, "axial_b_MHz": {"HSE06": -48.2, "DD-PBE0": -48.8, "r²SCAN": -50.9, "PBEsol": -48.1}, "principal_values_in_HSE06_MHz": [-141, 4.56, 3.74], "axis_of_b_in_HSE06": "0.75 0.15 -0.64", "quadrupole_coupling_eQVzz/h_MHz": {"HSE06": -4.38, "DD-PBE0": -4.46, "r²SCAN": -4.69, "PBEsol": -4.55}, "η_in_HSE06": 0.45}, {"nucleus": "¹¹⁵In", "count": 1, "place_Å": "3.14 -0.71 -1.59", "from_the_nearest_atom_with_the_most_spin_Å": 4.62, "neighbours": "6 O at 2.12 to 2.36 Å", "spin_on_each_atom": {"HSE06": 0.0, "DD-PBE0": 0.0, "r²SCAN": 0.001, "PBEsol": 0.003}, "spin_in_its_sphere_in_HSE06": {"s": -0.004, "p": -0.001, "d": 0.005}, "isotropic_a_MHz": {"HSE06": -117, "DD-PBE0": -115, "r²SCAN": -128, "PBEsol": -95.4}, "axial_b_MHz": {"HSE06": 3.22, "DD-PBE0": 3.38, "r²SCAN": 3.59, "PBEsol": 4.32}, "principal_values_in_HSE06_MHz": [-121, -120, -111], "axis_of_b_in_HSE06": "-0.63 -0.44 0.65", "quadrupole_coupling_eQVzz/h_MHz": {"HSE06": -125, "DD-PBE0": -126, "r²SCAN": -121, "PBEsol": -121}, "η_in_HSE06": 0.46}, {"nucleus": "¹¹⁵In", "count": 1, "place_Å": "0.36 -3.31 3.13", "from_the_nearest_atom_with_the_most_spin_Å": 2.27, "neighbours": "6 O at 2.11 to 2.27 Å", "spin_on_each_atom": {"HSE06": -0.005, "DD-PBE0": -0.005, "r²SCAN": -0.005, "PBEsol": -0.004}, "spin_in_its_sphere_in_HSE06": {"s": -0.003, "p": -0.004}, "isotropic_a_MHz": {"HSE06": -61.6, "DD-PBE0": -60.3, "r²SCAN": -61.7, "PBEsol": -57.4}, "axial_b_MHz": {"HSE06": -1.86, "DD-PBE0": -1.8, "r²SCAN": -1.9, "PBEsol": -1.54}, "principal_values_in_HSE06_MHz": [-65.3, -60.3, -59.2], "axis_of_b_in_HSE06": "-0.27 0.77 -0.57", "quadrupole_coupling_eQVzz/h_MHz": {"HSE06": 170, "DD-PBE0": 169, "r²SCAN": 154, "PBEsol": 147}, "η_in_HSE06": 0.58}, {"nucleus": "¹¹⁵In", "count": 1, "place_Å": "-1.84 -3.28 0.54", "from_the_nearest_atom_with_the_most_spin_Å": 2.26, "neighbours": "6 O at 2.15 to 2.26 Å", "spin_on_each_atom": {"HSE06": -0.004, "DD-PBE0": -0.004, "r²SCAN": -0.004, "PBEsol": -0.003}, "spin_in_its_sphere_in_HSE06": {"s": -0.002, "p": -0.004}, "isotropic_a_MHz": {"HSE06": -59.0, "DD-PBE0": -57.7, "r²SCAN": -60.3, "PBEsol": -58.3}, "axial_b_MHz": {"HSE06": -1.84, "DD-PBE0": -1.78, "r²SCAN": -1.8, "PBEsol": -1.42}, "principal_values_in_HSE06_MHz": [-62.7, -57.6, -56.8], "axis_of_b_in_HSE06": "0.69 0.68 0.25", "quadrupole_coupling_eQVzz/h_MHz": {"HSE06": 145, "DD-PBE0": 144, "r²SCAN": 134, "PBEsol": 135}, "η_in_HSE06": 0.56}, {"nucleus": "¹¹⁵In", "count": 1, "place_Å": "3.18 -3.29 0.60", "from_the_nearest_atom_with_the_most_spin_Å": 3.68, "neighbours": "6 O at 2.17 to 2.19 Å", "spin_on_each_atom": {"HSE06": -0.003, "DD-PBE0": -0.003, "r²SCAN": -0.003, "PBEsol": -0.003}, "spin_in_its_sphere_in_HSE06": {"s": -0.002, "p": -0.002}, "isotropic_a_MHz": {"HSE06": -47.8, "DD-PBE0": -47.3, "r²SCAN": -54.3, "PBEsol": -51.8}, "axial_b_MHz": {"HSE06": -0.95, "DD-PBE0": -0.94, "r²SCAN": -1.14, "PBEsol": -0.97}, "principal_values_in_HSE06_MHz": [-49.7, -47.0, -46.7], "axis_of_b_in_HSE06": "-0.64 0.71 -0.30", "quadrupole_coupling_eQVzz/h_MHz": {"HSE06": 150, "DD-PBE0": 150, "r²SCAN": 141, "PBEsol": 145}, "η_in_HSE06": 0.05}], "agreement_between_methods": {"about": "Each is against HSE06. The overlap is 1 − Σ|s − s′|/Σ(|s| + |s′|) over all atoms, and is 1 where their spins are the same. The counts and the mean are over the shells above that have a principal value of 5 MHz or more in HSE06, and the mean is of the changes' sizes, in the principal value whose axis lies nearest to that of HSE06's largest. DD-PBE0 has nearly HSE06's share of exact exchange in this host, so their agreement is little test.", "DD-PBE0": {"overlap_of_the_atoms'_spins": 0.99, "shells_with_the_same_sign_of_a": "8 of 8", "same_strongest_shell": true, "mean_change_in_the_largest_principal_value_percent": 2}, "r²SCAN": {"overlap_of_the_atoms'_spins": 0.93, "shells_with_the_same_sign_of_a": "8 of 8", "same_strongest_shell": true, "mean_change_in_the_largest_principal_value_percent": 8}, "PBEsol": {"overlap_of_the_atoms'_spins": 0.86, "shells_with_the_same_sign_of_a": "8 of 8", "same_strongest_shell": true, "mean_change_in_the_largest_principal_value_percent": 18}}, "host_crystal": {"space_group": "Ia-3", "primitive_cell_Å": ["5.0785 5.0785 5.0785", "5.0785 -5.0785 -5.0785", "-5.0785 5.0785 -5.0785"], "supercell_matrix": [[-1, 1, 0], [-1, -1, -2], [-1, -2, -1]], "nearest_image_Å": 14.4}, "run_times": ["a rough start in PBEsol or PBEsol+U, an HSE06 relaxation, and the couplings in HSE06 and then in the three other methods, in VASP (159 atoms): 7,625 s on 32 vCPUs (AMD EPYC)."]}